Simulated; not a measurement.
{"formula": "TiVP2", "space_group": "P-3m1", "property": "orbital make-up of the electronic states", "method": {"name": "r²SCAN, with Löwdin's projections of the states", "program": "our DFT code", "known_error": "In our tests on 61 crystals, our DFT code and VASP agreed within 0.05 eV on a centre and 1 point on a share nine times in ten, but another choice of orbitals often changes a share by 10 to 60% of itself, and typically moves a centre by 0.1 eV, or by 0.3 for an early metal's d and 0.7 for a metal's p."}, "notes": ["Our DFT code projects the states on free atoms' orbitals, made orthogonal by Löwdin's method, and our own script averages over energy, so counts and shares are approximate.", "A shell's centre is the mean energy of the middle 80% of its filled states, over all its element's atoms, and its marks are the means around their 10% and 90% points. Its count includes its share of the bonds, so a formally empty shell has one too.", "Energies are from the Fermi level, and states are counted down to −17 eV. A shell may have gaps between its marks, so its centre is a mean and needn't be a level. Weight in a distant band can pull a mark far out, and the centre too.", "Densities of states are of both spins, and are converged to about 5%, except beside narrow peaks and in dips. Those at the Fermi level are averaged over about 0.1 eV, so beside a steep edge they take in its tail.", "The rest of the states lies in shells that aren't named, such as most elements' outer s, or in no orbital, as between the atoms. Most metals' empty p shells aren't projected on, so their neighbours' counts and shares take in part of that weight.", "The remaining notes are on the crystal's structure and ground state.", "r²SCAN can give a metal moments that are too large, or that the real one lacks, and can choose the wrong order."], "caution": "The crystal's structure or ground state is in some doubt; see the notes after the results.", "values": {"filled_shells": {"Ti 3d": {"electrons_per_atom": 2.9, "centre_eV": -2.5, "lower_mark_eV": -6.8, "upper_mark_eV": -0.3}, "V 3d": {"electrons_per_atom": 3.9, "centre_eV": -2.13, "lower_mark_eV": -5.5, "upper_mark_eV": -0.4}, "P 3p": {"electrons_per_atom": 3.8, "centre_eV": -3.69, "lower_mark_eV": -5.6, "upper_mark_eV": -2.0}}, "states_at_the_fermi_level_per_eV_per_atom": 0.55, "mean_states_per_eV_per_atom_in_ranges_from_the_fermi_level": {"−1.5 to 0 eV": 0.53, "−0.3 to 0 eV": 0.56, "0 to 0.3 eV": 0.51, "0 to 1.5 eV": 0.67}, "shares_at_the_fermi_level_percent": {"Ti 3d": 45, "V 3d": 40, "P 3p": 9, "the rest": 6}, "states_at_the_fermi_level_per_eV_per_atom_of_its_element": {"Ti 3d": 0.99, "V 3d": 0.88, "P 3p": 0.096}}, "structure": {"cell": {"a": 3.41, "c": 6.005}, "sites": [["Ti", "1a", 0, 0, 0], ["V", "1b", 0, 0, 0.5], ["P", "2d", "1/3", "2/3", 0.2548]], "relaxed_in": "r²SCAN", "starting_structure": "a calculated one from the Alexandria database"}, "ground_state": {"method": "r²SCAN", "program": "our DFT code", "energy_above_hull_meV_per_atom": 46, "magnetic_order": "antiferromagnetic"}, "notes_on_the_results": {"notes": ["Within 1.5 eV of the Fermi level the density of states, per eV and atom and averaged over about 0.1 eV, is highest (0.94) at +0.80 eV. Within 1.5 eV of the Fermi level it is lowest (0.19) at the lower end of that range.", "The remaining notes are on the crystal's structure and ground state.", "In its magnetic order, a distortion strains the crystal by up to 0.2%, which is averaged out in the structure that is given."]}, "run_times": {"this_property": ["Our DFT code, r²SCAN single point with density of states (8 atoms, 847 k-points, 5,200-point k-mesh for the density of states, spin-polarised): 83 s on 16 vCPUs (AMD EPYC)."]}}